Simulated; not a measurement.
{"formula": "Ag2CuPdCl6", "space_group": "P1", "property": "magnetic ground state among collinear orders", "method": {"name": "r²SCAN+rVV10", "program": "dft", "known_error": "On insulators without a U in our tests, it told rightly whether a magnet has a net moment or is an antiferromagnet in 124 of 135, missed measured ordered moments by 0.4 μB on average, and gave an order to 9 of 22 that really have none. Its competing phases and elements may have used any of our builds. Put on one zero, their energies agreed within 0.13 meV per atom in nine of ten, but about one magnetic run in fifty ended in another state."}, "notes": ["The moments are spins alone, and a site's is that within a sphere whose radius is about 0.4 of its atom's shortest bond.", "A label such as Cl2 counts that element's sites, in the structure's order.", "r²SCAN binds monovalent Cu in halides too weakly against divalent Cu and the metal, by 0.3 to 0.5 eV for each Cu atom in our tests against measurement. So it makes the real CuCl, CuBr and CuI unstable, and halides with less Cu too stable.", "Without a U, the gap in r²SCAN+rVV10 of a compound with moments on an open d shell can be several times too narrow."], "caution": "Some of these results are doubtful; see the notes after them.", "structure": {"cell": {"a": 6.272, "b": 6.406, "c": 6.862, "alpha": 84.51, "beta": 68.26, "gamma": 61.13}, "sites": [["Ag", "1a", 0, 0, 0], ["Ag", "1a", 0.4255, 0.4106, 0.5051], ["Cu", "1a", 0.7972, 0.7293, 0.5408], ["Pd", "1a", 0.2982, 0.2198, 0.0529], ["Cl", "1a", 0.0433, 0.3895, 0.849], ["Cl", "1a", 0.1479, 0.7553, 0.3232], ["Cl", "1a", 0.4484, 0.6918, 0.7462], ["Cl", "1a", 0.5489, 0.0488, 0.2607], ["Cl", "1a", 0.6876, 0.0526, 0.7572], ["Cl", "1a", 0.9187, 0.3827, 0.3492]], "relaxed_in": "r²SCAN+rVV10", "starting_structure": "a calculated one from the Alexandria database"}, "values": {"magnetic_order": "antiferromagnetic", "kind_of_order_is_decided_in_this_method": false, "net_moment_μB_per_formula_unit": 0.0, "site_moments_μB": {"Cu": [0.51, -0.51], "Pd": [0.04, -0.04], "Cl2": [0.08, -0.08], "Cl3": [0.07, -0.07], "Cl5": [0.08, -0.08], "Cl6": [0.09, -0.09]}, "list_of_orders": [{"order": "the ground state's order (spins opposed in all of the Cu–Cu pairs at 6.27 Å, none at 6.41 Å, all at 6.45 Å and all at 6.86 Å)", "energy_meV_per_magnetic_atom": -0.4}, {"order": "parallel spins", "energy_meV_per_magnetic_atom": 0}, {"order": "spins opposed in none of the Cu–Cu pairs at 6.27 Å, all at 6.41 Å, all at 6.45 Å and all at 6.86 Å", "energy_meV_per_magnetic_atom": 0.5}, {"order": "spins opposed in all of the Cu–Cu pairs at 6.27 Å, all at 6.41 Å, none at 6.45 Å and none at 6.86 Å", "energy_meV_per_magnetic_atom": 0.9}]}, "ground_state": {"method": "r²SCAN+rVV10", "program": "dft", "energy_above_hull_meV_per_atom": 44}, "notes_on_the_results": {"notes": ["By their coarse meshes of k-points, the list's energies can be several meV off.", "The crystal's relaxation moved far from the starting structure.", "The magnetic order is undecided, since the lowest states are too close to rank with confidence. One of them has a net moment of 1.0 μB per formula unit, and the values are for another. Spins are opposed in all of the Cu–Cu pairs at 6.27 Å and in none at 6.41 Å. The spins form alternating (101) layers, 5.0 Å apart. With its spins parallel, the net moment is 1.00 μB per formula unit, which counts the spin outside the spheres too.", "This is the lowest state found from 13 collinear starts. The list's distances and energies, per Cu, are from rougher runs with fewer k-points, on the structure relaxed from parallel spins. With the full k-points, and relaxed only where that promised a gain, this state lies 0.4 meV per Cu below parallel spins. Relaxing this order promised next to no gain, so its structure is the one to which the parallel start relaxed. The gap depends on the order: in r²SCAN+rVV10 and on the same k-points, another state, with a net moment of 1.0 μB per formula unit, has a gap that is 0.07 eV narrower. The list leaves out further states, from +1.4 up."]}}